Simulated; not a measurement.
{"formula": "V6ZnAl5", "space_group": "Immm", "property": "magnetic ordering temperature, exchange couplings and magnons", "method": {"name": "r²SCAN linear response, with a classical Monte Carlo", "program": "The DFT code and UppASD 6.0.2"}, "notes": ["The spins are turned slightly, with all the electrons free to relax, and the energy is mapped on E = −Σ J e·e over pairs of unit vectors, so a positive J favours parallel spins.", "The Curie–Weiss temperature is much rougher than an ordering temperature, and can have the wrong sign where couplings compete.", "A coupling's neighbours are the number of such pairs that an atom of its first site has, on average.", "An element's sites are numbered as they come in the structure.", "The remaining notes are on the crystal's structure and ground state.", "r²SCAN can give a metal moments that are too large, or that the real one lacks, and can choose the wrong order.", "r²SCAN's large moments on V made several metals' volumes over 5% too large in our tests."], "caution": "Some of these results are doubtful; see the notes after them.", "values": {"neel_temperature_K": 1880, "mean_field_temperature_K": 2470, "curie_weiss_temperature_K": -1600, "model_keeps_the_order": true, "magnon_bandwidth_meV": 779, "fastest_magnon_speed_km_per_s": 210, "slowest_magnon_speed_km_per_s": 170, "mean_spins_with_what_they_induce_μB": {"V1": 1.89, "V2": 1.87}, "chief_couplings": [{"pair": "V2–V2", "distance_Å": 2.68, "neighbours": 2, "spins": "opposed", "J_meV": -118.1}, {"pair": "V2–V2", "distance_Å": 3.55, "neighbours": 1, "spins": "parallel", "J_meV": -10.0}, {"pair": "V2–V2", "distance_Å": 3.97, "neighbours": 1, "spins": "opposed", "J_meV": -19.7}, {"pair": "V2–V2", "distance_Å": 4.85, "neighbours": 4, "spins": "parallel", "J_meV": 13.0}, {"pair": "V1–V2", "distance_Å": 2.71, "neighbours": 4, "spins": "opposed", "J_meV": -107.9}, {"pair": "V1–V2", "distance_Å": 3.51, "neighbours": 2, "spins": "parallel", "J_meV": -8.1}, {"pair": "V1–V2", "distance_Å": 4.77, "neighbours": 4, "spins": "parallel", "J_meV": 14.4}, {"pair": "V1–V2", "distance_Å": 4.95, "neighbours": 4, "spins": "parallel", "J_meV": 9.2}, {"pair": "V1–V2", "distance_Å": 5.38, "neighbours": 2, "spins": "opposed", "J_meV": -18.1}, {"pair": "V1–V2", "distance_Å": 5.4, "neighbours": 4, "spins": "parallel", "J_meV": 11.5}, {"pair": "V1–V1", "distance_Å": 3.88, "neighbours": 1, "spins": "opposed", "J_meV": -39.8}]}, "structure": {"cell": {"a": 4.102, "b": 8.071, "c": 10.557}, "sites": [["V", "4g", 0, 0.2595, 0], ["V", "8l", 0, 0.2458, 0.332], ["Zn", "2b", 0, 0.5, 0.5], ["Al", "2c", 0.5, 0.5, 0], ["Al", "4i", 0, 0, 0.1581], ["Al", "4j", 0.5, 0, 0.3287]], "relaxed_in": "r²SCAN", "starting_structure": "a calculated one from the Alexandria database"}, "ground_state": {"method": "r²SCAN", "program": "dft", "energy_above_hull_meV_per_atom": null, "magnetic_order": "antiferromagnetic"}, "notes_on_the_results": {"notes": ["The state that began with all its spins parallel has lost its moments, and lies 106 meV per spin above this order in r²SCAN, which is far less than parallel spins do in the model. So its spins don't follow the model, and none of these values can be relied on.", "In this calculation it is a metal.", "All of one atom's couplings add up to: V1 +627, V2 +644 meV. In such a sum each counts as positive where it favours this order. The model fades them out between 12 and 24 Å, and each sum is of the faded ones, though the chief couplings are given whole. In the model, parallel spins lie 526 meV per spin above this order, with the structure held.", "In the model this order is stable against every small turn, so no spiral, canting or other order lies lower.", "The magnons are from linear spin-wave theory without anisotropy. The higher magnons would be broadened by the electrons' spin flips.", "The response is on a k-mesh of 648 points, with a smearing of 0.1 eV.", "A metal's distant couplings converge slowly. In our test on 142 metals of up to 16 atoms, by the force theorem, a k-mesh 1.5 times as fine, with the couplings faded out by 36 Å, changed the mean-field temperature by a median 1%. It changed those stiffnesses and magnon speeds that we would give as values by a median 3%, and one in ten by over 14%, and it reversed the order's stability against small turns in 9 of the metals.", "The remaining notes are on the crystal's structure and ground state.", "The energy above the hull isn't given, since it didn't pass our checks."]}, "run_times": {"this_property": ["r²SCAN single point (12 atoms, 80 k-points, spin-polarised, light settings): 10 s on 4 vCPUs (AMD EPYC).", "r²SCAN single point with exchange couplings (12 atoms, 648 k-points, spin-polarised): 8.2 min on 16 vCPUs (Intel Xeon).", "UppASD, classical Heisenberg Monte Carlo temperature scan with the model's ground state and spin waves (6 spins and 5,844 couplings per cell, supercells of some thousands of spins): 7.9 min on 4 vCPUs (AMD EPYC).", "Together these used 2.7 vCPU-hours."]}}